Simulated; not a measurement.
{"formula": "K2CoSe2", "space_group": "Ibam", "property": "orbital make-up of the electronic states", "method": {"name": "r²SCAN+rVV10, with Löwdin's projections of the states", "program": "our DFT code", "known_error": "In our tests on 61 crystals, our DFT code and VASP agreed within 0.05 eV on a centre and 1 point on a share nine times in ten, but another choice of orbitals often changes a share by 10 to 60% of itself, and typically moves a centre by 0.1 eV, or by 0.3 for an early metal's d and 0.7 for a metal's p."}, "notes": ["Our DFT code projects the states on free atoms' orbitals, made orthogonal by Löwdin's method, and our own script averages over energy, so counts and shares are approximate.", "A shell's centre is the mean energy of the middle 80% of its filled states, over all its element's atoms, and its marks are the means around their 10% and 90% points. Its count includes its share of the bonds, so a formally empty shell has one too.", "Energies are from the valence-band top, and states are counted down to −12 eV, or −17 for K 3p and Se 4p. A shell may have gaps between its marks, so its centre is a mean and needn't be a level. Weight in a distant band can pull a mark far out, and the centre too.", "The shares of the highest filled and the lowest empty state are means over any states that are degenerate with them. Those within 0.3 eV can differ, since a flatter band nearby can outweigh that state.", "The rest of the states lies in shells that aren't named, such as most elements' outer s, or in no orbital, as between the atoms. Most metals' empty p shells aren't projected on, so their neighbours' counts and shares take in part of that weight.", "These states are calculated without spin–orbit coupling, which would split Se 4p.", "The remaining notes are on the crystal's structure and ground state.", "Without a U, the gap in r²SCAN+rVV10 of a compound with moments on an open d shell can be several times too narrow.", "r²SCAN+rVV10 can choose the wrong magnetic order, or give one to a crystal that really has none."], "structure": {"cell": {"a": 6.852, "b": 13.048, "c": 6.302}, "sites": [["K", "8j", 0.1692, 0.3551, 0], ["Co", "4a", 0, 0, 0.25], ["Se", "8j", 0.1871, 0.1033, 0]], "relaxed_in": "r²SCAN+rVV10", "starting_structure": "a calculated one from the Materials Project"}, "values": {"filled_shells": {"K 3p": {"electrons_per_atom": 6.0, "centre_eV": -14.03, "lower_mark_eV": -14.2, "upper_mark_eV": -13.9}, "Co 3d": {"electrons_per_atom": 7.5, "centre_eV": -2.23, "lower_mark_eV": -3.9, "upper_mark_eV": -0.2}, "Se 4p": {"electrons_per_atom": 5.2, "centre_eV": -2.18, "lower_mark_eV": -4.0, "upper_mark_eV": -0.6}}, "shares_within_0.3_eV_of_the_valence_band_top_percent": {"Co 3d": 65, "Se 4p": 31, "the rest": 3}, "shares_within_0.3_eV_of_the_conduction_band_bottom_percent": {"Co 3d": 73, "Se 4p": 17, "the rest": 10}, "shares_of_the_highest_filled_state_percent": {"Co 3d": 62, "Se 4p": 36, "the rest": 2}, "shares_of_the_lowest_empty_state_percent": {"Co 3d": 79, "Se 4p": 10, "the rest": 10}}, "ground_state": {"method": "r²SCAN+rVV10", "program": "our DFT code", "energy_above_hull_meV_per_atom": 0, "magnetic_order": "antiferromagnetic"}, "notes_on_the_results": {"notes": ["The highest energy at which K 3p holds most of the states is −13.90 eV, and the next band begins 1.05 eV above that."]}, "run_times": {"this_property": ["Our DFT code, r²SCAN+rVV10 single point with density of states (10 atoms, 5×5×5 k-mesh, 10×10×10 k-mesh for the density of states, spin-polarised): 1.7 min on 16 vCPUs (AMD EPYC)."]}}